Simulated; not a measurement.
{"material": "amorphous Ge₂₃Sb₂₃Te₅₄", "family": "selector and phase-change alloys", "design": {"base": "Te", "second": "Sb", "second_percent": 23, "third": "Ge", "third_percent": 23, "fourth": null, "fourth_percent": 0}, "nominal_atomic_percent": {"Ge": 23.0, "Sb": 23.0, "Te": 54.0}, "method": "One cell of this glass, which learned potentials quenched from the melt and DFT then relaxed. One cell's values scatter about the glass's. The melts were cooled under a load, which was chosen to bring six trial glasses near their measured densities. So fast a quench leaves more disorder than a real glass has, and the composition may really crystallise or unmix. VASP then calculated the cells in r²SCAN+rVV10 at one k-point, without spin. A cell counts as relaxed if no force is over 0.15 eV/Å. A learned potential proposes how the ions follow a strain or a field, and directions in which it slides are pinned. That can leave one cell's modulus a fifth too high. The moduli are Voigt's averages, an upper bound. Neighbours are counted within 0.4 Å of the sum of their covalent radii but not across four-membered rings, and their means are over the atoms. The mean bond length averages each kind of bond's median. The formation energy is from the elements' crystals and molecules, whose runs had their own cutoff and k-meshes, with no correction. The electrons' responses are plain r²SCAN's. The spectrum is of independent electrons on a finer mesh, with the empty bands raised by HSE06's shift. Tauc's line is fitted where α is 100,000 to 400,000 per cm. The index is at 1550 nm, from that spectrum alone. The index leaves out the defects' absorption, below the Tauc gap or under 0.25 eV in r²SCAN. A nearly gapless cell's index can be a fifth from the others'.", "check_against_measurements": {"summary": "Against measurements on chalcogenide films and glasses, this method's mean error, and its root-mean-square error in a change, were: density 3% low and 4% (32 cases, and 1 with no value); Young's modulus 14% low and 20% (32 cases); index 7% high and 11% (18 cases); dielectric constant κ 4% high and 24% (8 cases, and 2 with no value); Tauc gap 22% low and 29% (27 cases). Over amorphous materials of all sorts, they were 1% high and 2% for 50 bond lengths, and 1% high and 13% for 53 coordination numbers. Between like materials the Tauc gap did no better than predicting no change. There were too few cases to judge dielectric constant κ. No formation energy or thermal conductivity was compared.", "properties": {"density": {"bar": "met", "least_change_taken_as_resolved": "10%"}, "Young's modulus": {"bar": "missed, with an error in a change of 20%, against a bar of 13% and 44% for predicting no change", "least_change_taken_as_resolved": "22%"}, "refractive index": {"bar": "missed, with an error in a change of 11%, against a bar of 3.5% and 22% for predicting no change", "least_change_taken_as_resolved": "13%"}, "mean bond length": {"bar": "missed, with an error in a change of 2.7% among films, against a bar of 2% and 22% for predicting no change", "least_change_taken_as_resolved": "4%"}, "mean coordination number": {"bar": "missed, with an error in a change of 13% (15% among films), against a bar of 10% and 69% for predicting no change", "least_change_taken_as_resolved": "17%"}}, "failed": {"Tauc gap, between like materials": "an error in a change of 29%, against a bar of 9% and 24% for predicting no change"}}, "atoms_in_the_cell": {"Ge": 24, "Sb": 24, "Te": 56}, "density_g_per_cm3": 5.694, "youngs_modulus_gpa": 23.2, "mean_coordination": 2.885, "mean_bond_length_angstrom": 2.822, "formation_energy_ev_per_atom": 0.023, "static_dielectric_constant": 40.712, "refractive_index": 4.957, "tauc_gap_ev": 0.657, "bulk_modulus_gpa": 19.172, "shear_modulus_gpa": 8.935, "electronic_dielectric_constant": 19.287, "hse06_gap_between_levels_at_gamma_ev": 0.658, "failures": [], "structure_from_the_learned_potential": {"cubic_cell_side_angstrom": 14.925, "positions_angstrom": {"Ge": [[0.509, 6.947, 13.679], [3.949, 8.042, 9.044], [5.884, 10.513, 2.97], [5.67, 11.035, 7.224], [14.838, 2.052, 13.313], [10.614, 1.326, 1.406], [13.758, 9.003, 2.022], [11.2, 0.854, 4.933], [8.126, 11.704, 14.413], [11.542, 14.043, 0.318], [10.681, 6.233, 10.127], [12.738, 14.218, 6.713], [9.573, 3.261, 12.376], [8.416, 8.298, 6.176], [13.033, 2.243, 8.319], [8.617, 11.849, 11.834], [6.31, 6.959, 2.651], [10.358, 8.761, 9.89], [6.584, 10.165, 0.599], [13.948, 6.525, 1.905], [10.346, 0.527, 10.037], [0.256, 13.096, 14.758], [6.907, 2.397, 2.9], [4.778, 8.52, 3.977]], "Sb": [[9.791, 8.518, 2.323], [1.087, 0.319, 11.036], [7.177, 0.572, 13.101], [2.112, 10.366, 0.724], [1.664, 11.317, 8.123], [10.575, 12.408, 3.387], [8.829, 12.758, 8.881], [2.153, 2.384, 7.571], [3.084, 2.176, 4.06], [5.122, 0.468, 9.638], [14.429, 4.234, 5.141], [6.86, 5.207, 10.496], [5.16, 12.973, 3.611], [4.661, 7.328, 13.134], [2.942, 4.224, 11.492], [14.509, 7.845, 9.242], [2.184, 7.653, 3.881], [3.777, 4.944, 4.465], [11.65, 8.26, 13.655], [14.147, 1.762, 2.208], [12.629, 11.426, 8.6], [4.21, 13.475, 14.083], [6.133, 4.59, 6.163], [10.565, 4.566, 6.217]], "Te": [[5.862, 13.346, 11.45], [8.594, 6.397, 3.911], [11.377, 6.426, 1.042], [10.5, 12.49, 6.597], [5.686, 7.996, 6.462], [9.038, 0.091, 3.41], [4.663, 10.61, 13.795], [12.857, 2.902, 14.896], [1.858, 12.631, 12.549], [0.766, 10.254, 3.287], [0.497, 3.029, 9.793], [8.056, 10.598, 4.394], [11.801, 2.55, 11.175], [12.049, 8.595, 7.791], [4.683, 4.469, 8.623], [14.86, 10.431, 10.381], [7.014, 13.763, 0.661], [1.728, 5.145, 6.74], [5.406, 4.558, 13.046], [2.223, 7.356, 11.407], [11.687, 3.184, 3.601], [10.049, 1.934, 7.161], [1.098, 3.912, 2.601], [1.477, 4.316, 13.903], [5.391, 4.641, 1.972], [4.648, 1.365, 1.786], [9.712, 14.247, 12.554], [11.212, 10.672, 11.516], [8.74, 5.97, 8.184], [14.807, 1.251, 6.194], [14.139, 11.935, 6.204], [12.924, 4.91, 7.735], [1.493, 8.633, 7.146], [13.165, 13.846, 13.199], [11.887, 9.686, 3.853], [13.238, 6.531, 12.095], [3.032, 7.638, 1.148], [8.719, 2.651, 14.874], [2.95, 12.956, 1.878], [3.532, 1.424, 12.113], [7.21, 7.666, 0.207], [3.561, 11.588, 5.588], [7.822, 2.217, 10.609], [9.207, 5.872, 12.401], [12.999, 14.271, 9.489], [13.831, 9.932, 14.484], [6.592, 13.74, 7.465], [6.27, 8.052, 10.913], [13.086, 13.585, 2.506], [10.48, 11.469, 0.588], [5.936, 1.841, 5.449], [4.151, 10.716, 9.533], [2.601, 14.341, 8.691], [1.258, 0.715, 0.302], [13.548, 6.837, 4.526], [8.242, 9.922, 8.694]]}}, "structure_relaxed_by_dft": {"cubic_cell_side_angstrom": 15.102, "positions_angstrom": {"Ge": [[0.563, 7.009, 13.734], [4.008, 8.148, 9.173], [6.039, 10.647, 3.006], [5.581, 11.23, 7.271], [14.313, 1.48, 13.201], [10.686, 1.398, 1.607], [13.9, 9.058, 2.162], [11.319, 0.893, 5.194], [8.329, 11.869, 14.728], [11.65, 14.246, 0.569], [10.718, 6.449, 10.221], [13.384, 14.886, 6.968], [9.956, 3.25, 12.702], [8.545, 8.513, 6.25], [13.258, 2.355, 8.485], [8.787, 12.08, 12.155], [6.461, 7.068, 2.677], [10.327, 8.984, 10.034], [6.71, 10.322, 0.628], [14.149, 6.575, 1.813], [10.909, 0.344, 10.179], [0.357, 13.267, 14.953], [7.013, 2.52, 2.691], [4.95, 8.629, 3.998]], "Sb": [[9.921, 8.62, 2.393], [1.314, 0.192, 11.223], [7.391, 0.696, 13.268], [2.022, 10.525, 0.79], [1.488, 11.345, 8.185], [10.81, 12.557, 3.662], [8.703, 13.015, 9.072], [2.432, 2.146, 7.522], [3.176, 2.086, 3.716], [5.283, 0.579, 9.82], [14.671, 3.985, 5.049], [7.006, 5.254, 10.625], [5.182, 13.057, 3.658], [4.669, 7.441, 13.217], [2.868, 4.27, 11.587], [14.45, 8.014, 9.308], [2.353, 7.743, 3.927], [3.758, 4.899, 4.373], [11.727, 8.43, 13.89], [14.339, 1.745, 1.942], [12.602, 11.734, 8.638], [4.409, 13.569, 14.374], [6.058, 4.347, 6.196], [10.624, 4.522, 6.275]], "Te": [[6.046, 13.617, 11.629], [8.699, 6.558, 4.014], [11.52, 6.525, 1.052], [10.59, 13.159, 6.975], [5.844, 8.11, 6.449], [9.217, 0.002, 3.587], [4.735, 10.763, 14.041], [12.77, 2.889, 14.937], [1.886, 12.726, 12.748], [0.755, 10.357, 3.402], [0.616, 2.823, 9.636], [8.196, 10.789, 4.477], [12.187, 2.6, 11.062], [12.011, 8.774, 7.894], [4.772, 4.583, 8.704], [14.918, 10.568, 10.455], [7.059, 13.9, 0.712], [1.816, 4.907, 6.62], [5.31, 4.657, 13.142], [2.309, 7.505, 11.506], [11.731, 3.226, 3.684], [9.894, 2.009, 7.245], [0.985, 3.957, 2.423], [1.116, 4.329, 13.765], [5.544, 4.782, 1.9], [4.809, 1.54, 1.436], [9.919, 14.501, 12.83], [11.29, 10.872, 11.685], [8.778, 6.107, 8.308], [0.652, 0.776, 5.801], [14.141, 12.214, 6.293], [13.062, 4.904, 7.695], [1.393, 8.673, 7.269], [13.278, 13.953, 13.519], [12.008, 9.629, 3.998], [13.365, 6.867, 12.196], [2.862, 7.736, 1.122], [8.648, 2.695, 0.354], [2.948, 13.143, 1.922], [3.636, 1.541, 12.293], [7.292, 7.798, 0.254], [3.494, 11.893, 5.646], [8.094, 2.304, 10.861], [9.345, 5.891, 12.526], [13.498, 14.276, 9.84], [13.865, 10.118, 14.837], [6.558, 13.973, 7.567], [6.316, 8.164, 11.008], [13.303, 13.697, 2.656], [10.639, 11.65, 0.878], [5.503, 1.659, 5.56], [4.097, 10.847, 9.572], [2.866, 14.39, 8.99], [1.22, 0.76, 0.078], [13.916, 6.662, 4.492], [8.229, 10.173, 8.802]]}}, "run_times": ["melt and quench on a learned NEP in LAMMPS, and an anneal on PET-MAD-S 1.6, 6 runs (96 to 104 atoms): 1,016 to 1,507 s each on 4 vCPUs (AMD EPYC).", "r²SCAN+rVV10 relaxation in VASP, 6 runs (96 to 104 atoms): 770 to 2,174 s each on 16 vCPUs (AMD EPYC, Intel Xeon).", "r²SCAN response to a field in VASP, 3 runs (96 to 104 atoms): 3,242 to 3,846 s each on 16 vCPUs (AMD EPYC, Intel Xeon).", "r²SCAN+rVV10 force constants in VASP, 3 runs (96 to 104 atoms): 461 to 1,233 s each on 16 vCPUs (AMD EPYC).", "r²SCAN+rVV10 elastic constants in VASP, 6 runs (96 to 104 atoms): 755 to 1,871 s each on 16 vCPUs (AMD EPYC, Intel Xeon).", "HSE06 levels in VASP, 4 runs (96 to 104 atoms): 124 to 235 s each on 16 vCPUs (AMD EPYC, Intel Xeon).", "r²SCAN optical spectrum in VASP, 4 runs (96 to 104 atoms): 551 to 1,123 s each on 16 vCPUs (AMD EPYC).", "r²SCAN response to a field in VASP, with no result: 47 s on 16 vCPUs (Intel Xeon)."]}